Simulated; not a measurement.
{"formula": "PtGeS3", "space_group": "C2/m", "property": "Seebeck coefficient against doping and temperature", "of": {"carriers": "holes"}, "method": {"name": "Boltzmann equation at a constant relaxation time, on HSE06's bands with spin–orbit coupling, as our own script fitted them to its levels and r²SCAN's", "program": "The DFT code and BoltzTraP2 26.3.1", "known_error": "In our only tests with gaps over 1 eV in r²SCAN, on three oxides and TiCoSb, whose gaps reach 2.2 eV, it fell short of all 14 measured coefficients, typically by a third. Our checks add no k-points between the lines that a note describes, so a value can occasionally be off by several times what they show, above all where many bands cross near an edge, as in a supercell."}, "notes": ["Each mass is that of one parabolic band with as many holes and the same conductivity or Seebeck coefficient.", "The values without an axis are for grains of all orientations side by side. In so low a symmetry the axes are the conductivity's principal ones, which are found anew at each doping and temperature.", "While one sign of carrier conducts, the coefficient depends on how the relaxation time changes with energy, and not on its length. The second set of values has scattering in proportion to the density of states, which in doped crystals missed measurements by more, nearly always falling short, and sometimes had the wrong sign.", "The highest power factor is sought among the dopings of 10¹⁷ to 10²¹ per cm³ that give the coefficient the carriers' own sign, and leave the Fermi level within 0.5 eV of the gap.", "Doping only moves the Fermi level in the static crystal's bands, which is crude at 10²¹ per cm³. Phonon drag and polarons are left out, and whether the crystal can be so doped or so heated isn't calculated.", "The remaining notes are on the crystal's structure and ground state.", "The gap in r²SCAN+rVV10 is typically 20 to 30% too narrow, by our tests."], "values": {"net_doping_per_cm3": [1e+18, 1e+19, 1e+20, 1e+21], "seebeck_coefficient_microvolt_per_K": {"300 K": [515, 318, 136, 33], "600 K": [601, 403, 212, 70], "900 K": [659, 461, 267, 107]}, "seebeck_coefficient_with_scattering_by_density_of_states_microvolt_per_K": {"300 K": [476, 280, 98, null], "600 K": [548, 350, 157, -6], "900 K": [595, 397, 201, 24]}, "seebeck_coefficient_by_axis_microvolt_per_K": {"best conducting": {"300 K": [505, 308, 127, null], "600 K": [584, 386, 196, 88], "900 K": [675, 477, 284, 123]}, "second": {"300 K": [515, 319, 140, null], "600 K": [611, 414, 224, null], "900 K": [null, null, null, null]}, "third": {"300 K": [532, 335, 146, null], "600 K": [610, 412, 215, null], "900 K": [null, null, null, null]}}, "conductivity_over_relaxation_time_1e18_per_ohm_m_s": {"300 K": [0.025, 0.25, 2.4, null], "600 K": [0.022, 0.22, 2.1, null], "900 K": [0.018, 0.18, null, null]}, "conductivity_over_relaxation_time_by_axis_1e18_per_ohm_m_s": {"best conducting": {"300 K": [0.031, 0.31, 2.9, null], "600 K": [0.025, 0.25, 2.3, 18], "900 K": [0.02, 0.2, 1.9, 15]}, "second": {"300 K": [0.026, 0.26, 2.5, null], "600 K": [0.024, 0.24, 2.3, null], "900 K": [null, null, null, null]}, "third": {"300 K": [0.018, 0.19, 2.0, null], "600 K": [0.018, 0.18, 1.8, null], "900 K": [null, null, null, null]}}, "undoped_seebeck_coefficient_microvolt_per_K": {"900 K": -670}, "undoped_seebeck_coefficient_with_scattering_by_density_of_states_microvolt_per_K": {"900 K": -1055}, "undoped_seebeck_coefficient_by_axis_microvolt_per_K": {"best conducting": {"900 K": -719}, "second": {"900 K": null}, "third": {"900 K": null}}, "undoped_conductivity_over_relaxation_time_1e18_per_ohm_m_s": {"900 K": 1.8e-05}, "undoped_conductivity_over_relaxation_time_by_axis_1e18_per_ohm_m_s": {"best conducting": {"900 K": 2.3e-05}, "second": {"900 K": 1.6e-05}, "third": {"900 K": 1.6e-05}}, "undoped_carriers_of_each_sign_per_cm3": {"900 K": 230000000000000.0}, "fermi_level_below_the_valence_band_top_eV": {"300 K": [-0.09, -0.03, 0.05, 0.25], "600 K": [-0.24, -0.12, 0.01, 0.22], "900 K": [-0.42, -0.24, -0.05, 0.19]}, "conductivity_mass_in_electron_masses": {"300 K": [1.1, 1.1, 1.2, null], "600 K": [1.3, 1.3, 1.3, null], "900 K": [1.6, 1.6, null, null]}, "seebeck_mass_in_electron_masses": {"300 K": [1.2, 1.2, 1.1, null], "600 K": [1.1, 1.1, 1.1, 1.2], "900 K": [1.2, 1.2, 1.2, 1.3]}, "highest_power_factor_over_relaxation_time_1e10_W_per_m_K2_s": {"300 K": null, "600 K": null, "900 K": null}, "doping_at_that_power_factor_per_cm3": {"300 K": null, "600 K": null, "900 K": null}, "seebeck_coefficient_at_that_power_factor_microvolt_per_K": {"300 K": null, "600 K": null, "900 K": null}, "gap_of_these_bands_eV": 2.0}, "structure": {"cell": {"a": 14.324, "b": 3.479, "c": 9.167, "beta": 109.06}, "sites": [["Pt", "4i", 0.1182, 0, 0.4786], ["Ge", "4i", 0.4184, 0, 0.1928], ["S", "4i", 0.1265, 0, 0.9674], ["S", "4i", 0.3242, 0, 0.3469], ["S", "4i", 0.4164, 0, 0.6994]], "relaxed_in": "r²SCAN+rVV10", "starting_structure": "a calculated one from the Alexandria database"}, "ground_state": {"method": "r²SCAN+rVV10", "program": "dft", "energy_above_hull_meV_per_atom": 52, "magnetic_order": "none"}, "notes_on_the_results": {"notes": ["The bands are r²SCAN's, corrected by a fit to HSE06's own levels at 41 k-points. Near the edges the fit misses a point that is left out of it by about 4 meV, on average.", "The bands have a gap of 2.00 eV, against a gap of 1.31 eV in r²SCAN with spin–orbit coupling.", "Within 0.3 eV of their top, the valence bands have maxima at the zone-boundary point k = (0, 0, 0.5) (one valley) and at the zone-boundary point k = (0, 0, 0.5) (one valley, 0.29 eV lower). Here k is in the reciprocal axes of the conventional cell. Valleys with a barrier of under 15 meV between them count as one. Where two bands cross, the interpolation can make the crossing look like a valley.", "The sums count the calculated bands' states within 1.2 eV of the band edges, with BoltzTraP2's limit on the Fermi function's argument (fd._FD_XMAX) set to 60. For the second set, our script finds the mean squared velocity at each energy in bins of 0.005 meV, on up to eight randomly shifted k-meshes.", "BoltzTraP2 interpolated the bands from 2,038 k-points that symmetry leaves distinct, and misses further points near the edges by about 1 meV. The crystal's lattice planes lie up to 8.7 Å apart, so each k-point near a band edge was put on a line of 16 across the zone, at right angles to those planes. As a check, the sums were repeated with lines of half as many, and with a Fourier series that is smoother from one line to the next, each time with other random shifts. That changes the given tables of Seebeck coefficients and conductivities by 5% or less, with a coefficient's size taken as at least 86 μV/K and at most 500. Any that it changes by over 5%, or doesn't give, is null, as is an axis's coefficient wherever its conductivity is. So is any mass or power factor that rests on one, or itself changes by over 10%, or whose best doping isn't settled.", "The undoped values hang on the gap, and the coefficient above all on the assumption that electrons and holes have the same relaxation time. At 900 K they hold only for a perfect crystal, since a real one's defects can outnumber so few carriers. At 300 and 600 K so few carriers cross the gap that they aren't given."]}, "run_times": {"this_property": ["r²SCAN single point, 2 runs (10 atoms): 10 s (60 k-points) and 19 s (180 k-points) on 4 vCPUs (AMD EPYC).", "r²SCAN single point with band energies, 2 runs (10 atoms, 60 k-points): 9 s (bands at 5 k-points) and 17 s (bands at 87 k-points) on 4 vCPUs (AMD EPYC).", "r²SCAN+SOC single point with band energies, 5 runs (10 atoms, 60 k-points): from 9 s (bands at 15 k-points) to 29 s (bands at 109 k-points) on 16 vCPUs (AMD EPYC), summing to 82 s.", "Gaussian-process model of a hybrid's correction to the bands, 3 runs: 1 s each on 4 vCPUs (AMD EPYC), summing to 3 s.", "HSE06+SOC single point with band energies, 2 runs (10 atoms, 24 k-points, light settings): 65 s (bands at 12 k-points) and 66 s (bands at 18 k-points) on 16 vCPUs (AMD EPYC).", "r²SCAN+SOC single point with band energies, 14 runs (10 atoms, 60 k-points): from 23 s to 94 s (both of those: bands at 132 k-points) on 16 vCPUs, summing to 10 min.", "BoltzTraP2, band interpolation and Boltzmann transport, 3 runs (10 atoms, 8 bands): from 15 s (1,030 irreducible k-points) to 31 s (2,038 irreducible k-points) on 4 vCPUs (AMD EPYC), summing to 69 s.", "BoltzTraP2, band interpolation and search for valleys (10 atoms, 8 bands, 191 irreducible k-points): 4 s on 4 vCPUs (AMD EPYC).", "Together these used 3.7 vCPU-hours."]}}